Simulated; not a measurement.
{"formula": "YPd4Si", "space_group": "Cmmm", "property": "relaxed structure and formation energy", "method": {"name": "r²SCAN", "program": "dft", "known_error": "On alloys and other crystals with few anions or none in our tests, it missed measured formation enthalpies by 0.05 eV per atom and volumes by 1.5% on average. Its competing phases and elements may have used any of our builds. Put on one zero, their energies agreed within 0.13 meV per atom in nine of ten, but about one magnetic run in fifty ended in another state."}, "notes": ["A learned potential took the relaxation's first steps, and DFT finished it. No distortion of lower symmetry was looked for, except any that an order of spins or orbitals brings, so the crystal may be unstable against one.", "The hull is built from a list of measured and predicted phases of these elements, in the same method. Most of those were relaxed by a learned potential and then loosely by DFT, which in a few left the potential's cell as it was.", "In our tests the cohesive energies of 22 transition metals missed by 0.4 eV per atom on average, and a compound carries its elements' errors in proportion.", "The states at the Fermi level are averaged over about 0.1 eV.", "A label such as Pd1 counts that element's sites, in the structure's order.", "The formation energy is relative to hcp Y (ferromagnetic in r²SCAN, unlike the real metal; the moments lower that metal by about 40 meV per Y atom), fcc Pd (ferromagnetic in r²SCAN, unlike the real metal; the moments lower that metal by about 10 meV per Pd atom) and diamond Si.", "Our list of phases has no other structure of this formula, so none was compared."], "values": {"formation_energy_eV_per_atom": -0.804, "energy_above_hull_meV_per_atom": 91, "cohesive_energy_eV_per_atom": 5.0, "band_gap_eV": 0.0, "states_at_fermi_level_per_eV_per_atom": 0.44, "unenhanced_sommerfeld_coefficient_mJ_per_K2_per_mol_of_atoms": 1.03, "density_g_per_cm3": 8.88, "volume_Å3_per_atom": 16.92, "magnetic_order": "none", "dimensions_of_bonding": 3, "is_polar": false, "nearest_neighbours_Å": {"Pd–Si": 2.51, "Y–Pd": 2.88}, "neighbours": {"Y": "14 Pd (2 at 2.88, 4 at 3.06 and 8 at 3.33 Å)", "Pd1": "2 Si at 2.51 Å, 6 Pd (4 at 2.70 and 2 at 2.76 Å) and 4 Y at 3.33 Å", "Pd2": "2 Si at 2.56 Å, 7 Pd (1 at 2.66, 4 at 2.70 and 2 at 3.16 Å) and 3 Y (1 at 2.88 and 2 at 3.06 Å)", "Si": "8 Pd (4 at 2.51 and 4 at 2.56 Å)"}, "shortest_distances_of_other_pairs_Å": {"Y–Si": 3.52}, "lowest_mixture_of_other_formulas": [{"formula": "Y3Pd20Si6", "space_group": "Fm-3m", "share_of_atoms": 0.5, "formation_energy_eV_per_atom": -0.834, "structure_is_by_analogy": true}, {"formula": "Y4Pd12Si", "space_group": "Im-3m", "share_of_atoms": 0.293, "formation_energy_eV_per_atom": -0.943, "structure_is_by_analogy": true}, {"formula": "Y2Pd5Si2", "space_group": "P4/mmm", "share_of_atoms": 0.207, "formation_energy_eV_per_atom": -0.974, "structure_is_from": "Alexandria"}], "energy_above_that_mixture_meV_per_atom": 91}, "structure": {"cell": {"a": 5.511, "b": 8.414, "c": 4.378}, "sites": [["Y", "2a", 0, 0, 0], ["Pd", "4f", 0.25, 0.25, 0.5], ["Pd", "4i", 0, 0.342, 0], ["Si", "2c", 0.5, 0, 0.5]], "relaxed_in": "r²SCAN", "before_relaxation": {"source": "a guess, made by putting other elements into another crystal's structure, and relaxing or resizing it with learned potentials", "space_group": "Cmmm", "cell": {"a": 5.538, "b": 8.332, "c": 4.389}, "sites": [["Y", "2a", 0, 0, 0], ["Pd", "4f", 0.25, 0.25, 0.5], ["Pd", "4i", 0, 0.3415, 0], ["Si", "2c", 0.5, 0, 0.5]]}}, "notes_on_the_results": {"notes": ["The relaxed crystal is itself among the listed phases, one built by analogy with a form of YNi₄Si.", "No lower state came from starting with parallel spins."]}, "run_times": {"relaxation_and_ground_state": ["The learned potential PET-MAD, first guess at the structure, which DFT may not use (6 atoms): 13 s on 4 vCPUs (AMD EPYC).", "r²SCAN single point, 5 runs (6 atoms): from 8 s (90 k-points, spin-polarised) to 18 s (900 k-points) on 4 vCPUs (Intel Xeon), summing to 63 s.", "r²SCAN relaxation (6 atoms, 360 k-points, 6 steps): 16 s on 4 vCPUs (Intel Xeon).", "r²SCAN relaxation (6 atoms, 900 k-points, 4 steps): 9 s on 16 vCPUs (AMD EPYC).", "r²SCAN single point with band energies (6 atoms, 504 k-points, bands at 325 k-points): 8 s on 16 vCPUs (AMD EPYC).", "Together these used 11 vCPU-minutes."]}}